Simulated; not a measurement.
{"title": "Infrared bands before and after a step. First ligand exchange, on Si(100)-(2×1), with one NH₂ and one H on each dimer, and every NH₂ on the same side of the row: MoO₂Cl₂ binds at N–H and loses Cl as HCl", "sort": "first ligand exchange", "process": "Steps of this sort occur in a precursor's half-cycle of atomic layer deposition. These molecules and this surface are one of many combinations that were calculated for comparison, and need not be a working process.", "equation": "N–H* + MoO₂Cl₂ → N–MoO₂Cl* + HCl", "notation": "A star marks what is bound to the surface.", "surface": "Si(100)-(2×1), with one NH₂ and one H on each dimer, and every NH₂ on the same side of the row", "molecules": ["MoO₂Cl₂, dichlorodioxomolybdenum", "HCl, hydrogen chloride"], "series": [{"series": "on several surfaces: MoO₂Cl₂ binds at X–H and loses Cl as HCl", "what_changes": "the surface", "here": "Si(100)-(2×1), with one NH₂ and one H on each dimer, and every NH₂ on the same side of the row"}], "method": {"structures": "The slab was cut from the bulk crystal, with 7 atomic layers and an H-capped back. The lowest 2 layers and their H are held. The top's arrangement is the lowest in DFT of several that annealing with the learned potential PET-MAD-S proposed. The cell has r²SCAN+rVV10's own lattice constants. A learned potential (or in a few steps a rule) proposed the step's product, and r²SCAN+rVV10 in our DFT code relaxed it and the surface before the step. Lower forms may exist. The periodic cell is 10.87 by 10.87 Å at 90°, with about 10 Å of vacuum along z. For this record each method relaxed all but the 32 held atoms again, in that same cell, by our quasi-Newton optimiser on VASP's forces, to 0.015 eV/Å unless a doubt says otherwise.", "dft": "Plane-wave PAW DFT in VASP 6.6.1, with a cutoff of 520 eV, a 2×2 mesh of k-points shifted from Γ by 0.5 and 0.5 of a step, Gaussian smearing of 0.01 eV, a dipole correction, and no spin unless a note says so. A value is r²SCAN+rVV10's unless it names another method.", "vibrations": "Each method's force constants are from central differences of its forces, at ±0.03 Å, or ±0.015 Å for an H on C, N, O, F or another H. Only the atoms whose positions are listed move: the added and the reacting groups, some other groups whose bond to H the step stretches, shortens or turns, and some of the atoms that hold them. The others are held in place, and atoms that a translation of the slab relates share their constants.", "bands": "A band gathers nearby modes with one assignment, and gives their summed intensity and their mean wavenumber, weighted by the intensities of r²SCAN+rVV10's modes. Another method's modes, and those with every moving H replaced by D, are matched by overlap, and left out where that is poor. Modes under 300 cm⁻¹ aren't given, nor the slab's own, nor most that are dark because like groups move out of phase. A band's coupling is the kinetic energy that the held neighbours would have as free masses, as a share of its own. It's stated from 4%, where the band is less sure, and the band is left out from 8%, or from 30% for a ligand's own motion. Some that are given still lie among the slab's own phonons, and would mix with them.", "assignments": "Our code makes the assignments, by each bond's share of the potential energy and the bends' kinetic energies. Shares are rough for bends, and for bonds in a ring or a bridge, so a name with a share under half is unsure too. “On” lists a group's bonded neighbours, and a dash says nothing of a bond's order. Symmetric and antisymmetric compare a bridge's bonds to like atoms, and otherwise the like bonds of the atom that is named first. A group is called hydrogen-bonded if its H points towards a C, N, O or F within 2.2 Å, and weakly so within 2.6 Å. Those limits are 2.3 and 2.9 Å for a heavier chalcogen or halogen, and 1.8 and 2.05 Å for a hydride. A force constant is the Cartesian one between the bond's two atoms, along the bond, and not a valence one.", "intensities": "An intensity is the usual double-harmonic one, per mole of cells, for only the named directions of the field. The normal one is from the slope of the whole cell's dipole, so it includes the slab's screening, and is that for a field in the vacuum. That slope is found from the forces in fields of ±0.1 V/Å. The in-plane one sums both directions, from PBEsol's Born charges by perturbation theory, with no dipole correction. These are rough on so few k-points, and what their sum misses zero by is taken off the slab's own heavy atoms. ", "anharmonicity": "“With anharmonicity” is an estimate for stretches of H, which takes each bond as a Morse oscillator whose exponent is from DFT's forces at ±0.06 Å, with one exponent for all of a carbon's H. It's rough for hydrogen-bonded groups."}, "known_errors": ["Against 31 measured bands of groups on semiconductors, r²SCAN+rVV10's wavenumbers (with anharmonicity for stretches of H, and otherwise harmonic) are a median 0.6% off, or 12 cm⁻¹, with 12 too high. 30 are within 6%, and the worst is 7% off. Of 23 differences of 20 cm⁻¹ or more between like bands, 23 have the right sign, and their median error is 30%. That passed our marks, which were a median of 2.5%, nine in ten within 6%, four signs in five, and differences to 50%.", "Intensities weren't checked on surfaces. In 21 measured bands of 8 small gases, r²SCAN+rVV10's are a median 18% off, and lie between 0.7 and 1.6 times the measured ones, which are themselves unsure by 10 to 20%.", "The former's intensities of over 10 km/mol changed by a median of under 1% (at most 87%).", "The former's intensities of over 10 km/mol changed by a median 3% (at most 25%).", "Wavenumbers are unscaled, and are for this one structure at rest, with its periodic images moving in phase. Overtones, Fermi resonances, line widths, temperature, other conformers and sites, and coupling to groups that are held are all left out."], "before_the_step": {"moving_atoms": "Si₆N₄H₁₀", "modes_given": "30 of 60", "bands": [{"assignment": "antisymmetric N–H stretch of NH₂ on Si", "at": "N73 N76 N83 N86", "modes": 4, "harmonic_per_cm": {"r²SCAN+rVV10": 3566, "rev-vdW-DF2": 3455, "PBEsol": 3485}, "with_anharmonicity_per_cm": 3407, "harmonic_with_D_per_cm": 2628, "normal_intensity_km_per_mol": {"r²SCAN+rVV10": 4.1, "rev-vdW-DF2": 3.5, "PBEsol": 3.2}, "in_plane_intensity_km_per_mol": {"PBEsol": 260}, "bond_Å": {"r²SCAN+rVV10": 1.013, "rev-vdW-DF2": 1.024, "PBEsol": 1.024}, "force_constant_eV_per_Å2": 41.3}, {"assignment": "symmetric N–H stretch of NH₂ on Si", "at": "N73 N76 N83 N86", "modes": 4, "harmonic_per_cm": {"r²SCAN+rVV10": 3477, "rev-vdW-DF2": 3367, "PBEsol": 3390}, "with_anharmonicity_per_cm": 3318, "harmonic_with_D_per_cm": 2514, "normal_intensity_km_per_mol": {"r²SCAN+rVV10": 14, "rev-vdW-DF2": 12, "PBEsol": 15}, "in_plane_intensity_km_per_mol": {"PBEsol": 30}, "bond_Å": {"r²SCAN+rVV10": 1.014, "rev-vdW-DF2": 1.024, "PBEsol": 1.024}, "force_constant_eV_per_Å2": 41.3}, {"assignment": "Si–H stretch of SiH on three Si", "at": "Si52 Si53", "modes": 2, "harmonic_per_cm": {"r²SCAN+rVV10": 2126, "rev-vdW-DF2": 2049, "PBEsol": 2064}, "with_anharmonicity_per_cm": 2044, "harmonic_with_D_per_cm": 1529, "bond_Å": {"r²SCAN+rVV10": 1.498, "rev-vdW-DF2": 1.511, "PBEsol": 1.512}, "force_constant_eV_per_Å2": 15.5}, {"assignment": "scissor of NH₂ on Si", "at": "N73 N76 N83 N86", "modes": 4, "harmonic_per_cm": {"r²SCAN+rVV10": 1568, "rev-vdW-DF2": 1525, "PBEsol": 1501}, "harmonic_with_D_per_cm": 1164}, {"assignment": "rock of NH₂ on Si", "at": "N73 N76 N83 N86", "modes": 4, "harmonic_per_cm": {"r²SCAN+rVV10": 866, "rev-vdW-DF2": 847, "PBEsol": 837}, "harmonic_with_D_per_cm": 657, "normal_intensity_km_per_mol": {"r²SCAN+rVV10": 0.1, "rev-vdW-DF2": 0.1, "PBEsol": 0.0}}, {"assignment": "Si–N stretch of NH₂ on Si", "at": "N73 N76 N83 N86", "modes": 4, "harmonic_per_cm": {"r²SCAN+rVV10": 818, "rev-vdW-DF2": 788, "PBEsol": 800}, "range_per_cm": [794, 818], "harmonic_with_D_per_cm": 777, "bond_Å": {"r²SCAN+rVV10": 1.743, "rev-vdW-DF2": 1.758, "PBEsol": 1.751}, "force_constant_eV_per_Å2": 19.8}, {"assignment": "bend of SiH on three Si", "at": "Si52 Si53", "modes": 4, "harmonic_per_cm": {"r²SCAN+rVV10": 619, "rev-vdW-DF2": 590, "PBEsol": 582}, "range_per_cm": [605, 627], "harmonic_with_D_per_cm": 460, "normal_intensity_km_per_mol": {"r²SCAN+rVV10": 0.6, "rev-vdW-DF2": 0.9, "PBEsol": 0.4}}, {"assignment": "wag of NH₂ on Si", "at": "N73 N76 N83 N86", "modes": 4, "harmonic_per_cm": {"r²SCAN+rVV10": 534, "rev-vdW-DF2": 523, "PBEsol": 521}, "range_per_cm": [534, 549], "harmonic_with_D_per_cm": 430}], "positions_Å": "Si49 3.24 4.95 13.71; Si50 5.96 7.67 13.71; Si52 4.93 3.22 13.68; Si53 7.64 5.94 13.68; Si55 8.68 10.39 13.71; Si56 0.52 2.24 13.71; N73 2.93 5.45 15.36; H74 2.53 4.74 15.96; H75 2.43 6.32 15.48; N76 5.65 8.17 15.36; H77 5.15 9.04 15.48; H78 5.24 7.46 15.96; H80 5.31 2.85 15.08; H81 8.02 5.56 15.08; N83 8.37 10.88 15.36; H84 7.95 10.18 15.96; H85 7.87 11.76 15.48; N86 0.22 2.73 15.36; H87 -0.20 2.03 15.96; H88 -0.29 3.60 15.48"}, "after_the_step": {"moving_atoms": "MoSi₆N₄H₉O₂Cl", "modes_given": "32 of 69", "bands": [{"assignment": "antisymmetric N–H stretch of weakly hydrogen-bonded NH₂ on Si", "at": "N83", "modes": 1, "harmonic_per_cm": {"r²SCAN+rVV10": 3609, "rev-vdW-DF2": 3505, "PBEsol": 3527}, "with_anharmonicity_per_cm": 3450, "harmonic_with_D_per_cm": 2662, "normal_intensity_km_per_mol": {"r²SCAN+rVV10": 1.0, "rev-vdW-DF2": 0.7, "PBEsol": 1.3}, "in_plane_intensity_km_per_mol": {"PBEsol": 78}, "bond_Å": {"r²SCAN+rVV10": 1.01, "rev-vdW-DF2": 1.02, "PBEsol": 1.02}, "force_constant_eV_per_Å2": 42.4, "hydrogen_bond": "2.32 Å from H to O"}, {"assignment": "antisymmetric N–H stretch of NH₂ on Si", "at": "N76", "modes": 1, "harmonic_per_cm": {"r²SCAN+rVV10": 3587, "rev-vdW-DF2": 3477, "PBEsol": 3516}, "with_anharmonicity_per_cm": 3429, "harmonic_with_D_per_cm": 2644, "normal_intensity_km_per_mol": {"r²SCAN+rVV10": 1.1, "rev-vdW-DF2": 1.0, "PBEsol": 1.1}, "in_plane_intensity_km_per_mol": {"PBEsol": 44}, "bond_Å": {"r²SCAN+rVV10": 1.012, "rev-vdW-DF2": 1.022, "PBEsol": 1.021}, "force_constant_eV_per_Å2": 41.8}, {"assignment": "antisymmetric N–H stretch of NH₂ on Si", "at": "N73", "modes": 1, "harmonic_per_cm": {"r²SCAN+rVV10": 3544, "rev-vdW-DF2": 3432, "PBEsol": 3461}, "with_anharmonicity_per_cm": 3385, "harmonic_with_D_per_cm": 2610, "normal_intensity_km_per_mol": {"r²SCAN+rVV10": 2.2, "rev-vdW-DF2": 2.0, "PBEsol": 2.5}, "in_plane_intensity_km_per_mol": {"PBEsol": 58}, "bond_Å": {"r²SCAN+rVV10": 1.015, "rev-vdW-DF2": 1.025, "PBEsol": 1.026}, "force_constant_eV_per_Å2": 40.8}, {"assignment": "symmetric N–H stretch of weakly hydrogen-bonded NH₂ on Si", "at": "N83", "modes": 1, "harmonic_per_cm": {"r²SCAN+rVV10": 3505, "rev-vdW-DF2": 3402, "PBEsol": 3379}, "with_anharmonicity_per_cm": 3346, "harmonic_with_D_per_cm": 2533, "normal_intensity_km_per_mol": {"r²SCAN+rVV10": 7.0, "rev-vdW-DF2": 6.3, "PBEsol": 13}, "in_plane_intensity_km_per_mol": {"PBEsol": 270}, "bond_Å": {"r²SCAN+rVV10": 1.011, "rev-vdW-DF2": 1.02, "PBEsol": 1.022}, "force_constant_eV_per_Å2": 42.2, "hydrogen_bond": "2.32 Å from H to O"}, {"assignment": "symmetric N–H stretch of NH₂ on Si", "at": "N76", "modes": 1, "harmonic_per_cm": {"r²SCAN+rVV10": 3496, "rev-vdW-DF2": 3389, "PBEsol": 3421}, "with_anharmonicity_per_cm": 3337, "harmonic_with_D_per_cm": 2527, "normal_intensity_km_per_mol": {"r²SCAN+rVV10": 2.4, "rev-vdW-DF2": 1.8, "PBEsol": 3.7}, "in_plane_intensity_km_per_mol": {"PBEsol": 14}, "bond_Å": {"r²SCAN+rVV10": 1.012, "rev-vdW-DF2": 1.022, "PBEsol": 1.021}, "force_constant_eV_per_Å2": 41.8}, {"assignment": "symmetric N–H stretch of NH₂ on Si", "at": "N73", "modes": 1, "harmonic_per_cm": {"r²SCAN+rVV10": 3458, "rev-vdW-DF2": 3350, "PBEsol": 3375}, "with_anharmonicity_per_cm": 3299, "harmonic_with_D_per_cm": 2500, "normal_intensity_km_per_mol": {"r²SCAN+rVV10": 2.7, "rev-vdW-DF2": 2.0, "PBEsol": 2.6}, "in_plane_intensity_km_per_mol": {"PBEsol": 25}, "bond_Å": {"r²SCAN+rVV10": 1.016, "rev-vdW-DF2": 1.026, "PBEsol": 1.026}, "force_constant_eV_per_Å2": 40.7}, {"assignment": "N–H stretch of weakly hydrogen-bonded NH on Mo and Si", "at": "N86", "modes": 1, "harmonic_per_cm": {"r²SCAN+rVV10": 3205, "rev-vdW-DF2": 3043, "PBEsol": 2839}, "with_anharmonicity_per_cm": 3011, "harmonic_with_D_per_cm": 2344, "normal_intensity_km_per_mol": {"r²SCAN+rVV10": 5.8, "rev-vdW-DF2": 8.7, "PBEsol": 19}, "in_plane_intensity_km_per_mol": {"PBEsol": 2500}, "bond_Å": {"r²SCAN+rVV10": 1.034, "rev-vdW-DF2": 1.048, "PBEsol": 1.062}, "force_constant_eV_per_Å2": 34.8, "hydrogen_bond": "2.22 Å from H to N"}, {"assignment": "Si–H stretch of SiH on three Si", "at": "Si52 Si53", "modes": 2, "harmonic_per_cm": {"r²SCAN+rVV10": 2160, "rev-vdW-DF2": 2087, "PBEsol": 2091}, "range_per_cm": [2152, 2176], "with_anharmonicity_per_cm": 2081, "harmonic_with_D_per_cm": 1554, "bond_Å": {"r²SCAN+rVV10": 1.492, "rev-vdW-DF2": 1.504, "PBEsol": 1.507}, "force_constant_eV_per_Å2": 16.1}, {"assignment": "scissor of NH₂ on Si", "at": "N73 N76 N83", "modes": 3, "harmonic_per_cm": {"r²SCAN+rVV10": 1564, "rev-vdW-DF2": 1520, "PBEsol": 1496}, "range_per_cm": [1549, 1571], "harmonic_with_D_per_cm": 1162}, {"assignment": "bend of NH on Mo and Si", "at": "N86", "modes": 1, "harmonic_per_cm": {"r²SCAN+rVV10": 1160, "rev-vdW-DF2": 1147, "PBEsol": 1183}}, {"assignment": "symmetric Mo–O stretch of O on Mo", "at": "O90", "modes": 1, "harmonic_per_cm": {"r²SCAN+rVV10": 999, "rev-vdW-DF2": 964, "PBEsol": 981}, "harmonic_with_D_per_cm": 999, "normal_intensity_km_per_mol": {"r²SCAN+rVV10": 0.7, "rev-vdW-DF2": 1.3, "PBEsol": 2.0}, "bond_Å": {"r²SCAN+rVV10": 1.693, "rev-vdW-DF2": 1.706, "PBEsol": 1.698}, "force_constant_eV_per_Å2": 48.2}, {"assignment": "antisymmetric Mo–O stretch of O on Mo", "at": "O91", "modes": 1, "harmonic_per_cm": {"r²SCAN+rVV10": 960, "rev-vdW-DF2": 929, "PBEsol": 943}, "harmonic_with_D_per_cm": 973, "bond_Å": {"r²SCAN+rVV10": 1.701, "rev-vdW-DF2": 1.714, "PBEsol": 1.707}, "force_constant_eV_per_Å2": 46.2}, {"assignment": "Si–N stretch of NH on Mo and Si", "at": "N86", "share_percent": 38, "mixed_with": "Mo–N stretch of NH on Mo and Si (35%)", "modes": 1, "harmonic_per_cm": {"r²SCAN+rVV10": 848, "rev-vdW-DF2": 824, "PBEsol": 848}, "bond_Å": {"r²SCAN+rVV10": 1.772, "rev-vdW-DF2": 1.786, "PBEsol": 1.779}, "force_constant_eV_per_Å2": 14.6}, {"assignment": "rock of NH₂ on Si", "at": "N73 N76 N83", "share_percent": 74, "modes": 3, "harmonic_per_cm": {"r²SCAN+rVV10": 848, "rev-vdW-DF2": 831, "PBEsol": 824}, "range_per_cm": [834, 872], "by_field_per_cm": {"normal": 841, "in_plane": 848}, "harmonic_with_D_per_cm": 648}, {"assignment": "Si–N stretch of NH₂ on Si", "at": "N73 N76 N83", "share_percent": 75, "modes": 3, "harmonic_per_cm": {"r²SCAN+rVV10": 808, "rev-vdW-DF2": 781, "PBEsol": 783}, "range_per_cm": [782, 824], "harmonic_with_D_per_cm": 761, "bond_Å": {"r²SCAN+rVV10": 1.744, "rev-vdW-DF2": 1.759, "PBEsol": 1.752}, "force_constant_eV_per_Å2": 19.8}, {"assignment": "bend of NH on Mo and Si", "at": "N86", "modes": 1, "harmonic_per_cm": {"r²SCAN+rVV10": 729, "rev-vdW-DF2": 745, "PBEsol": 816}, "harmonic_with_D_per_cm": 540}, {"assignment": "wag of NH₂ on Si", "at": "N73", "share_percent": 74, "modes": 1, "harmonic_per_cm": {"r²SCAN+rVV10": 623, "rev-vdW-DF2": 626, "PBEsol": 645}, "harmonic_with_D_per_cm": 496}, {"assignment": "bend of SiH on three Si", "at": "Si52 Si53", "modes": 4, "harmonic_per_cm": {"r²SCAN+rVV10": 615, "rev-vdW-DF2": 588, "PBEsol": 579}, "range_per_cm": [606, 638], "by_field_per_cm": {"normal": 607, "in_plane": 615}, "harmonic_with_D_per_cm": 457}, {"assignment": "Si–N stretch of NH on Mo and Si", "at": "N86", "share_percent": 38, "mixed_with": "Mo–N stretch of NH on Mo and Si (37%)", "modes": 1, "harmonic_per_cm": {"r²SCAN+rVV10": 589, "rev-vdW-DF2": 574, "PBEsol": 579}, "harmonic_with_D_per_cm": 584, "normal_intensity_km_per_mol": {"r²SCAN+rVV10": 0.0, "rev-vdW-DF2": 0.2, "PBEsol": 0.0}, "bond_Å": {"r²SCAN+rVV10": 1.772, "rev-vdW-DF2": 1.786, "PBEsol": 1.779}, "force_constant_eV_per_Å2": 14.6}, {"assignment": "wag of NH₂ on Si", "at": "N76", "modes": 1, "harmonic_per_cm": {"r²SCAN+rVV10": 474, "rev-vdW-DF2": 470, "PBEsol": 450}}, {"assignment": "Mo–Cl stretch of Cl on Mo", "at": "Cl92", "share_percent": 36, "mixed_with": "wag of NH₂ on Si (22%); motion of the slab's own bonds (20%)", "modes": 2, "harmonic_per_cm": {"r²SCAN+rVV10": 424, "rev-vdW-DF2": 411, "PBEsol": 424}, "range_per_cm": [417, 434], "by_field_per_cm": {"normal": 430, "in_plane": 424}, "bond_Å": {"r²SCAN+rVV10": 2.282, "rev-vdW-DF2": 2.287, "PBEsol": 2.269}, "force_constant_eV_per_Å2": 14.8}], "strongest_left_out_for_their_coupling": ["torsion of NH₂ on Si"], "positions_Å": "Si49 3.18 4.89 13.69; Si50 5.91 7.63 13.72; Si52 4.92 3.22 13.70; Si53 7.64 5.96 13.70; Si55 -2.18 -0.52 13.74; Si56 0.55 2.21 13.64; N73 2.55 5.09 15.32; H74 3.25 5.30 16.03; H75 1.80 5.77 15.42; N76 5.42 7.88 15.37; H77 4.65 8.51 15.55; H78 6.14 8.02 16.06; H80 5.25 2.84 15.10; H81 8.00 5.65 15.11; N83 -2.39 -0.08 15.40; H84 -2.34 -0.77 16.13; H85 -3.04 0.66 15.63; N86 0.29 2.84 15.28; H88 1.08 3.45 15.55; Mo89 -1.27 3.11 16.34; O90 -1.17 4.70 16.92; O91 -2.64 2.92 15.35; Cl92 -1.33 1.72 18.15"}, "difference_spectrum": {"about": "r²SCAN+rVV10's harmonic spectrum of the moving groups alone, after the step less before, for a field along the normal, with Gaussian lines 20 cm⁻¹ wide at half height. These are its largest peaks above 1060 cm⁻¹ that come from the bands given, each as the km/mol of one line of the same height. A band that only shifts makes a loss beside a gain, though one of the two can be too low or too weak to be listed. Gases aren't included. Nor are any groups that were held, whose intensities can change by as much or more, as an adsorbate screens or turns them.", "peaks": [{"per_cm": 3566, "loss": 3.9, "mostly": "antisymmetric N–H stretch of NH₂ on Si"}, {"per_cm": 3543, "gain": 2.1, "mostly": "antisymmetric N–H stretch of NH₂ on Si"}, {"per_cm": 3503, "gain": 8.3, "mostly": "symmetric N–H stretch of weakly hydrogen-bonded NH₂ on Si"}, {"per_cm": 3477, "loss": 14, "mostly": "symmetric N–H stretch of NH₂ on Si"}, {"per_cm": 3454, "gain": 2.1, "mostly": "symmetric N–H stretch of NH₂ on Si"}, {"per_cm": 3205, "gain": 5.8, "mostly": "N–H stretch of weakly hydrogen-bonded NH on Mo and Si"}, {"per_cm": 2175, "mostly": "Si–H stretch of SiH on three Si"}, {"per_cm": 2153, "mostly": "Si–H stretch of SiH on three Si"}, {"per_cm": 2125, "mostly": "Si–H stretch of SiH on three Si"}, {"per_cm": 1569, "mostly": "scissor of NH₂ on Si"}, {"per_cm": 1547, "mostly": "scissor of NH₂ on Si"}, {"per_cm": 1160, "mostly": "bend of NH on Mo and Si"}], "held_groups": "By PBEsol's forces in fields of ±0.1 V/Å, and with each bond as a local mode, the held bonds' stretches' summed normal intensity goes from 35 to 19 km/mol for 2 Si–H."}, "run_times": ["r²SCAN+rVV10 relaxation in VASP, after a rough warm-up in PBEsol, 2 runs (88 to 91 atoms): 265 to 1,286 s each on 32 vCPUs (AMD EPYC).", "r²SCAN+rVV10 force constants and dipole derivatives by finite differences in VASP, after a rough warm-up in PBEsol, 10 runs (88 to 91 atoms): 1,015 to 8,168 s each on 32 vCPUs (AMD EPYC, Intel Xeon).", "r²SCAN+rVV10 forces in two fields along the normal in VASP, after a rough warm-up in PBEsol, 2 runs (88 to 91 atoms): 362 to 900 s each on 32 vCPUs (AMD EPYC).", "rev-vdW-DF2 relaxation in VASP, after a rough warm-up in PBEsol, 2 runs (88 to 91 atoms): 705 to 1,583 s each on 16 vCPUs (AMD EPYC).", "rev-vdW-DF2 force constants and dipole derivatives by finite differences in VASP, after a rough warm-up in PBEsol, 8 runs (88 to 91 atoms): 1,090 to 7,568 s each on 16 vCPUs (AMD EPYC).", "rev-vdW-DF2 forces in two fields along the normal in VASP, after a rough warm-up in PBEsol, 2 runs (88 to 91 atoms): 459 to 652 s each on 16 vCPUs (AMD EPYC).", "PBEsol relaxation in VASP, after a rough warm-up in PBEsol, 2 runs (88 to 91 atoms): 261 to 1,638 s each on 16 vCPUs (AMD EPYC, Intel Xeon).", "PBEsol force constants and dipole derivatives by finite differences in VASP, after a rough warm-up in PBEsol, 8 runs (88 to 91 atoms): 574 to 5,533 s each on 16 vCPUs (AMD EPYC, Intel Xeon).", "PBEsol Born charges by perturbation theory in VASP, after a rough warm-up in PBEsol, 2 runs (88 to 91 atoms): 1,321 to 1,645 s each on 16 vCPUs (AMD EPYC).", "PBEsol forces in two fields along the normal in VASP, after a rough warm-up in PBEsol, 2 runs (88 to 91 atoms): 426 to 510 s each on 16 vCPUs (AMD EPYC)."]}